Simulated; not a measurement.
{"formula": "BaCdGe", "space_group": "P6_3/mmc", "property": "Seebeck coefficient against doping and temperature", "of": {"carriers": "holes"}, "method": {"name": "Boltzmann equation at a constant relaxation time, on r²SCAN's bands with spin–orbit coupling", "program": "The DFT code and BoltzTraP2 26.3.1", "known_error": "In our tests on six undoped semimetals at 300 K, it had the wrong sign in four, and missed the measured coefficients by 9 to 177 μV/K. In later tests with the DFT code on ScAs and WSi₂, whose bands overlap by over 1 eV, it had the right signs, and missed their small coefficients by up to 7 μV/K. Our only test on a doped crystal whose bands overlap by over 0.1 eV in r²SCAN was Cu₃SbSe₄, which is really a semiconductor, and there it missed measured coefficients by up to 340 μV/K. Our checks add no k-points between the lines that a note describes, so a value can occasionally be off by several times what they show, above all where many bands cross near an edge, as in a supercell."}, "notes": ["Each mass is that of one parabolic band with as many holes and the same conductivity or Seebeck coefficient. Those are of the holes alone, and count the undoped crystal's own among them.", "The values without an axis are for grains of all orientations side by side.", "While one sign of carrier conducts, the coefficient depends on how the relaxation time changes with energy, and not on its length. The second set of values has scattering in proportion to the density of states, which in doped crystals missed measurements by more, nearly always falling short, and sometimes had the wrong sign. Among undoped semimetals it had the measured sign in CoSi, NbP, NbAs, TaAs and ScAs, but on r²SCAN's bands not in Fe₂VAl.", "Doping only moves the Fermi level in the static crystal's bands, which is crude at 10²¹ per cm³. Phonon drag and polarons are left out, and whether the crystal can be so doped or so heated isn't calculated."], "caution": "Some of these results are doubtful; see the notes after them.", "structure": {"cell": {"a": 4.696, "c": 9.612}, "sites": [["Ba", "2a", 0, 0, 0], ["Cd", "2c", "1/3", "2/3", 0.25], ["Ge", "2d", "1/3", "2/3", 0.75]], "relaxed_in": "r²SCAN", "starting_structure": "a measured one from the Crystallography Open Database"}, "values": {"net_doping_per_cm3": [1e+18, 1e+19, 1e+20, 1e+21], "seebeck_coefficient_microvolt_per_K": {"300 K": [-8, -7, 6, 13], "600 K": [-4, -2, 15, 33], "900 K": [-1, 0, 16, 54]}, "seebeck_coefficient_with_scattering_by_density_of_states_microvolt_per_K": {"300 K": [51, 52, 61, -23], "600 K": [69, 68, 61, -33], "900 K": [62, 61, 53, -30]}, "seebeck_coefficient_by_axis_microvolt_per_K": {"a": {"300 K": [-4, -3, 9, 14], "600 K": [3, 5, 21, 33], "900 K": [7, 9, 24, 54]}, "c": {"300 K": [-42, -41, -25, -1], "600 K": [-61, -59, -40, 24], "900 K": [-72, -71, -55, 64]}}, "conductivity_over_relaxation_time_1e18_per_ohm_m_s": {"300 K": [20, 20, 20, 57], "600 K": [23, 23, 24, 55], "900 K": [28, 28, 28, 54]}, "conductivity_over_relaxation_time_by_axis_1e18_per_ohm_m_s": {"a": {"300 K": [27, 27, 27, 81], "600 K": [31, 31, 32, 79], "900 K": [37, 37, 38, 76]}, "c": {"300 K": [6.8, 6.7, 5.7, 8.5], "600 K": [7.7, 7.6, 6.8, 8.7], "900 K": [8.8, 8.7, 8.1, 9.3]}}, "undoped_seebeck_coefficient_microvolt_per_K": {"300 K": -8, "600 K": -4, "900 K": -1}, "undoped_seebeck_coefficient_with_scattering_by_density_of_states_microvolt_per_K": {"300 K": 51, "600 K": 69, "900 K": 62}, "undoped_seebeck_coefficient_by_axis_microvolt_per_K": {"a": {"300 K": -4, "600 K": 3, "900 K": 7}, "c": {"300 K": -42, "600 K": -61, "900 K": -72}}, "undoped_conductivity_over_relaxation_time_1e18_per_ohm_m_s": {"300 K": 20, "600 K": 23, "900 K": 28}, "undoped_conductivity_over_relaxation_time_by_axis_1e18_per_ohm_m_s": {"a": {"300 K": 27, "600 K": 31, "900 K": 37}, "c": {"300 K": 6.8, "600 K": 7.7, "900 K": 8.8}}, "undoped_carriers_of_each_sign_per_cm3": {"300 K": 1.2e+20, "600 K": 1.5e+20, "900 K": 2.1e+20}, "fermi_level_below_the_valence_band_top_eV": {"300 K": [0.33, 0.33, 0.36, 0.74], "600 K": [0.34, 0.35, 0.38, 0.72], "900 K": [0.37, 0.37, 0.4, 0.69]}, "conductivity_mass_in_electron_masses": {"300 K": [0.25, 0.25, 0.26, 0.5], "600 K": [0.27, 0.27, 0.28, 0.51], "900 K": [0.3, 0.3, 0.32, 0.53]}, "seebeck_mass_in_electron_masses": {"300 K": [0.37, 0.37, 0.38, 0.43], "600 K": [0.39, 0.39, 0.4, 0.55], "900 K": [0.41, 0.42, 0.43, 0.64]}, "highest_power_factor_over_relaxation_time_1e10_W_per_m_K2_s": {"300 K": 2.2, "600 K": 6.1, "900 K": 16}, "doping_at_that_power_factor_per_cm3": {"300 K": 3e+20, "600 K": 4e+20, "900 K": 1e+21}, "seebeck_coefficient_at_that_power_factor_microvolt_per_K": {"300 K": 27, "600 K": 41, "900 K": 54}, "overlap_of_these_bands_eV": 0.4}, "ground_state": {"method": "r²SCAN", "program": "dft", "energy_above_hull_meV_per_atom": 0, "magnetic_order": "none"}, "notes_on_the_results": {"notes": ["The undoped crystal's own electrons and holes change the coefficient by 10 μV/K or more up to 10²⁰ per cm³ at 300 K, up to 10²⁰ at 600 K and up to 10²⁰ at 900 K, and the second set's often at heavier doping and lower temperature too. Those values, of which some even have their sign reversed, hang on the overlap, and on giving electrons and holes the same relaxation time. r²SCAN can close a real gap. HSE06 gives these bands no gap.", "The bands have an overlap of 0.40 eV, against an overlap of 0.32 eV without spin–orbit coupling. A narrow gap or an overlap can change much with the method, and these results with it.", "Within 0.3 eV of their top, the valence bands have maxima at a point near k = (0, 0, 0.06) (2 valleys). Here k is in the reciprocal axes of the conventional cell. Valleys with a barrier of under 15 meV between them count as one. Where two bands cross, the interpolation can make the crossing look like a valley.", "The sums count the calculated bands' states within 1.2 eV of the band edges, with BoltzTraP2's limit on the Fermi function's argument (fd._FD_XMAX) set to 60. For the second set, our script finds the mean squared velocity at each energy in bins of 0.005 meV, on up to eight randomly shifted k-meshes.", "BoltzTraP2 interpolated the bands from 1,381 k-points that symmetry leaves distinct, and misses further points near the edges by about 3 meV. The crystal's lattice planes lie up to 9.6 Å apart, so each k-point near a band edge was put on a line of 16 across the zone, at right angles to those planes. As a check, the sums were repeated with lines of half as many, and with a Fourier series that is smoother from one line to the next, and on a coarser mesh of the interpolated bands, each time with other random shifts. That changes the given tables of Seebeck coefficients and conductivities by 4% or less, with a coefficient's size taken as at least 86 μV/K and at most 500.", "If the real crystal has a gap, even HSE06 may leave it too narrow or closed, since the structure was relaxed without one, which can move the bonds that set it.", "The undoped values hang on the overlap, and the coefficient above all on the assumption that electrons and holes have the same relaxation time. At 300, 600 and 900 K the two sets disagree even in its sign, so the bands alone don't settle it.", "The highest power factor is sought among the dopings of 10¹⁷ to 10²¹ per cm³ that give the coefficient the carriers' own sign, and leave the Fermi level within 0.5 eV of the overlap. At 900 K it is still rising at one of those limits. At 300, 600 and 900 K its coefficient is under 100 μV/K in size, so the carriers' own conduction of heat would leave a poor thermoelectric.", "The remaining notes are on the crystal's structure and ground state.", "Only estimates put some other structures of this formula higher, so one may still be lower. They rest partly on a stored DFT result in the DFT code's r²SCAN+rVV10, shifted by a fit to the scale of the DFT code's r²SCAN, and partly on a structure that a learned potential relaxed, and DFT didn't."]}, "run_times": {"this_property": ["r²SCAN+SOC single point with band energies, 4 runs (6 atoms, 405 k-points): from 13 s (bands at 30 k-points) to 39 s (bands at 234 k-points) on 16 vCPUs (AMD EPYC), summing to 1.9 min.", "r²SCAN+SOC single point with band energies, 4 runs (6 atoms, 405 k-points, bands at 211 k-points): 1.8 to 4.7 min each on 4 vCPUs (Intel Xeon), summing to 15 min.", "BoltzTraP2, band interpolation and Boltzmann transport, 4 runs (6 atoms, 9 bands): from 29 s to 73 s (both of those: 1,381 irreducible k-points) on 4 vCPUs (Intel Xeon), summing to 3.6 min.", "BoltzTraP2, band interpolation and search for valleys (6 atoms, 9 bands, 543 irreducible k-points): 24 s on 4 vCPUs (AMD EPYC).", "Together these used 1.8 vCPU-hours."]}}